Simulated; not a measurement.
{"formula": "ScCo2IrB", "space_group": "P4/mmm", "property": "plasma frequency and Fermi velocity", "method": {"name": "r²SCAN", "program": "The DFT code and BoltzTraP2 26.3.1", "known_error": "In our tests on 28 metals, its plasma frequencies missed the measured ones by 13% in the median and were mostly too high, most of all in the magnets Fe and FeSn, at 1.7 and 2.6 times the measured."}, "notes": ["BoltzTraP2 interpolated the bands from 165 irreducible k-points. The sums over the Fermi surface are at 300 K, without spin–orbit coupling. The plasma frequency is Drude's, unscreened. All electrons are taken to have one mean free path λ, which isn't calculated. Correlations that make electrons heavier are left out.", "These are the figures of the magnetic order that is given, and can change much with that order.", "The remaining notes are on the crystal's structure and ground state.", "r²SCAN puts the magnetic metals Cr, Fe and Co too low in energy beside many of their compounds, so one that has been made can seem unstable, most of all where that element is among its competing phases.", "r²SCAN can give a metal moments that are too large, or that the real one lacks, and can choose the wrong order."], "structure": {"cell": {"a": 3.926, "c": 4.059}, "sites": [["Sc", "1a", 0, 0, 0], ["Co", "2e", 0, 0.5, 0.5], ["Ir", "1c", 0.5, 0.5, 0], ["B", "1d", 0.5, 0.5, 0.5]], "relaxed_in": "r²SCAN", "starting_structure": "a calculated one from the Alexandria database"}, "values": {"plasma_frequency_eV": 2.98, "rms_fermi_velocity_1e5_m_per_s": 3.65, "resistivity_times_mean_free_path_1e-16_ohm_m2": 20.7, "lowest_plasma_frequency_eV": 2.52, "highest_plasma_frequency_eV": 3.19, "resistivity_times_mean_free_path_along_best_axis_1e-16_ohm_m2": 18.6, "resistivity_times_mean_free_path_along_worst_axis_1e-16_ohm_m2": 26.6}, "ground_state": {"method": "r²SCAN", "program": "dft", "energy_above_hull_meV_per_atom": 111, "magnetic_order": "antiferromagnetic"}, "notes_on_the_results": {"notes": ["The plasma frequency is 3.19 eV in the ab plane and 2.52 along c, with a root mean square of 2.98. On their own k-mesh, these sums have 0.32 states per eV and atom at the Fermi level.", "The resistivity times λ is 18.6 × 10⁻¹⁶ Ω m² in the ab plane and 26.6 along c, with a harmonic mean of 20.7."]}, "run_times": {"this_property": ["r²SCAN single point with band energies, 3 runs (10 atoms, 726 k-points, spin-polarised): from 16 s (bands at 72 k-points) to 23 s (bands at 320 k-points) on 16 vCPUs (AMD EPYC), summing to 56 s.", "BoltzTraP2, band interpolation and Boltzmann transport, 2 runs (10 atoms, 10 bands): 3 s (72 irreducible k-points) and 4 s (165 irreducible k-points) on 4 vCPUs (AMD EPYC).", "Together these used 15 vCPU-minutes."]}}